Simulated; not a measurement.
{"formula": "ScPd5S", "space_group": "P4/mmm", "property": "surface energy and work function", "of": {"face": "(1 0 0)", "termination": "half a plane of ScPd2, with Pd3S at 2.00 Å beneath it as cut"}, "method": {"name": "r²SCAN on a slab", "program": "dft", "known_error": "In our r²SCAN tests, work functions were 0.2 eV too low on average and up to 0.7 (37 faces of 16 crystals), and five elements' mean surface energies within 21% of measurement; compounds' are untested."}, "notes": ["The surface stress is rough: in our test on one face of a metal, it went from 0.8 to 1.9 N/m with the mesh and the thickness.", "The cut leaves half of one plane on each side, and a face that ends in a whole plane can have very different values.", "The cut breaks 25.4 Pd–Pd (2.81 to 2.95 Å), 14.5 Sc–Pd (2.81 to 2.82 Å) and 7.3 Pd–S (2.48 Å) bonds per nm², for the two new faces together.", "The slab is bare and stoichiometric. A learned potential (PET-OMat) chose its cut and starting positions, from which r²SCAN relaxed it. A reconstruction may have been missed, and no other thickness was tried."], "structure": {"cell": {"a": 3.989, "c": 6.898}, "sites": [["Sc", "1a", 0, 0, 0], ["Pd", "1c", 0.5, 0.5, 0], ["Pd", "4i", 0, 0.5, 0.2862], ["S", "1d", 0.5, 0.5, 0.5]], "relaxed_in": "r²SCAN", "starting_structure": "a calculated one, made by putting other elements into a structure from the Materials Project or the Crystallography Open Database and relaxing it with the learned potential PET-OMat", "slab": {"atoms": 56, "thickness_A": 16.0, "surface_cell": {"a": 3.99, "b": 13.8, "gamma": 90.0}}}, "values": {"surface_energy_J_per_m2": 1.42, "work_function_eV": 4.19, "tensile_surface_stress_averaged_over_directions_N_per_m": 1.2, "outer_atoms_move_out_from_slab_middle_A": {"Sc": -0.23, "Pd": -0.1}}, "ground_state": {"method": "r²SCAN", "program": "dft", "energy_above_hull_meV_per_atom": 71, "magnetic_order": "none"}, "notes_on_the_results": {"notes": ["Another cut of this face gives 1.41 J/m², as the mean of its two sides."]}, "run_times": {"this_property": ["The learned potential PET-OMat, first guess at the structure, which DFT may not use (7 atoms): 11 s on 4 vCPUs (AMD EPYC).", "The learned potential PET-OMat, screening and relaxations of candidate slabs, 3 runs (at most 112 atoms): from 42 s (1 face) to 2.9 min (13 faces) on 16 vCPUs, summing to 4.3 min.", "r²SCAN relaxation in a fixed cell, 5 runs (cell with vacuum): from 38 s (28 atoms, 49 k-points, 4 steps) to 1.9 min (28 atoms, 60 k-points, 5 steps) on 16 vCPUs, summing to 5.7 min.", "r²SCAN single point, 8 runs: from 10 s (14 atoms, 10×10×10 k-mesh) to 2.8 min (56 atoms, 56 k-points, cell with vacuum) on 16 vCPUs, summing to 8.4 min.", "r²SCAN single point, 2 runs (7 atoms): 76 s (1,904 k-points) and 1.9 min (1,862 k-points) on 4 vCPUs (Intel Xeon).", "Together these used 5.1 vCPU-hours.", "These runs were for 5 cuts of its faces together."]}}